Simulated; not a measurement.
{"material": "amorphous SiO₂/largely crystalline HfO₂ with an oxide layer of 75% V and 25% Mg", "family": "dipole layers between amorphous silica and largely crystalline hafnia", "design": {"dopant": "Mg", "codopant": "V", "share": 75}, "added_cations_1e14_per_cm2": {"Mg": 1.81, "V": 5.44}, "method": "Learned potentials made this structure. NEP89 quenched the two films, and PET-MAD relaxed them, and then, with every mass set to 25 u, melted the middle of the stack at 5000 K, held it at 3200 K for 4.5 ps, cooled it to 1400 K in 9 ps and then to 100 K, and relaxed it. r²SCAN at 500 eV (PAW, Γ point, dipole correction) then relaxed it for up to 12 steps, towards 0.12 eV/Å. Atoms tagged 0 stayed where the potentials put them, and those tagged 2 moved as one body. The undoped stacks' and crystalline oxides' values were calculated beforehand in the DFT code, with the same PAW files. A threshold shift is the vacuum step of a blank, which is the same stack with a layer of HfO₂, less this stack's.", "check_against_measurements": "This method missed its check: for six elements, differences between mean shifts were 0.32 V off, where 0.25 was allowed and predicting no change gives 0.44. That supports a large change's direction, and not its size. The other quantities are unchecked. No measured shift was compared for V.", "limits": "There is no silicon channel, gate metal or fixed charge, and the layer was put at the interface by hand. The potentials have no explicit long-range electrostatics. PET-MAD's energies favour large dipoles more than r²SCAN's do, so it probably exaggerates differences between layers. The slab's free faces can set its gap. The melt's height is fixed by an assumed volume for each oxide, which the added thickness mostly repeats.", "note": "This is one small glass. Its step scatters from glass to glass by 0.6 to 1.2 V, depending on the layer, so only the mean of many is a prediction. A state's shares are as the DFT code divides it among the atoms, and another division would give other shares.", "zero_of_the_shifts": "The blank only adds HfO₂ to HfO₂, which should shift nothing, yet its vacuum step lies 0.26 ± 0.05 V from that of the stack with no layer, for an unknown cause. So the zero of these shifts is unsure by about that much, and those from the blank were mostly more negative than the measured ones. This layer's mean shift is negative from the blank and positive from the stack with no layer, so the calculation doesn't show which way it moves a threshold.", "threshold_shift_of_all_cells_V": {"mean": -0.154, "standard_error": 0.07, "cells": 122, "mean_from_the_stack_with_no_layer": 0.121}, "r2SCAN": {"vacuum_step_hafnia_less_silica_eV": -1.546, "slab_gap_eV": 1.745, "highest_filled_state_shares": {"O": 0.93, "Si": 0.04, "Hf": 0.0, "V": 0.01, "Mg": 0.01}, "lowest_empty_state_shares": {"O": 0.26, "Si": 0.0, "Hf": 0.03, "V": 0.71, "Mg": 0.0}, "threshold_shift_V": 0.519, "largest_force_left_eV_per_angstrom": 0.089, "dopants": {"Mg": {"effective_coordination_number": 4.54, "oxygen_bond_angstrom": 1.984, "share_of_its_oxygens_on_Si": 0.5, "share_of_its_oxygens_on_Hf": 0.38}, "V": {"effective_coordination_number": 4.07, "oxygen_bond_angstrom": 1.754, "share_of_its_oxygens_on_Si": 0.27, "share_of_its_oxygens_on_Hf": 0.65}}, "Si_O_Si_bridges": 44, "oxygens_on_one_Si": 9, "O_O_bonds": 0}, "structure_from_the_learned_potentials": {"cell_angstrom": [10.5, 10.5, 30.0], "elements": "O Si O Si O O O O O O Si O Si O O O O Si O Si O O O Si O O Si O O O O Si Si Si O O Si O Si O O O O O O O Si Si Si O Si O Si Si O Si O O O O Si O Si Si O O O O O O Si O O Hf O O O O O O O Hf O O Hf O O Hf Hf Hf Hf O O O O O Hf O O O O O Hf O Hf Hf Hf O Hf O Hf Hf O O O Hf O Hf Hf O O O O Hf O O O O O O Hf O O Hf O O Hf O O Hf Hf O O O O O O V O V O O Mg O V O V O O O O Mg V O V O O O O", "tags": "1000110001011011010110111001100111110001110011100010011110000100000001001121121222111222111222112121122121211221121121122122122221122211211222111111111111111111111111111", "positions_angstrom": [[1.08, 3.064, 10.564], [8.499, 0.38, 6.665], [6.005, 5.307, 8.257], [9.253, 5.872, 7.2], [6.689, 2.206, 12.398], [6.82, 3.694, 10.291], [2.183, 1.842, 8.446], [8.112, 10.235, 8.108], [0.698, 2.908, 6.525], [6.918, 8.737, 9.422], [9.8, 2.844, 7.372], [7.794, 6.465, 10.621], [0.968, 1.83, 9.557], [5.594, 0.103, 7.638], [2.427, 4.677, 11.852], [8.764, 0.947, 11.286], [1.512, 9.627, 8.114], [4.623, 0.38, 16.309], [10.091, 1.973, 8.709], [8.212, 7.715, 9.634], [4.306, 4.279, 9.898], [7.318, 10.379, 5.653], [6.505, 0.979, 9.951], [3.926, 4.972, 11.334], [6.495, 10.148, 12.172], [7.854, 5.862, 6.368], [1.434, 7.113, 6.351], [10.235, 9.533, 12.492], [2.906, 8.569, 10.035], [1.994, 0.681, 6.085], [9.397, 4.352, 7.738], [10.244, 8.075, 11.776], [10.234, 0.558, 11.828], [0.882, 4.181, 11.705], [9.348, 7.012, 12.63], [3.343, 8.756, 12.719], [5.011, 2.874, 6.45], [5.503, 6.865, 6.15], [4.252, 7.87, 6.158], [3.362, 7.869, 15.388], [1.264, 7.509, 11.689], [0.79, 0.575, 10.589], [9.069, 6.907, 8.463], [4.816, 9.271, 5.442], [9.489, 8.426, 10.384], [3.89, 6.595, 11.331], [6.602, 3.778, 11.916], [2.5, 8.381, 8.506], [2.096, 2.129, 6.841], [8.59, 2.023, 6.642], [2.856, 7.837, 11.475], [5.71, 4.23, 5.869], [5.738, 3.947, 9.133], [8.767, 5.764, 11.734], [7.831, 4.669, 12.501], [7.149, 0.871, 11.454], [10.144, 5.103, 11.134], [1.685, 7.072, 7.97], [0.053, 6.23, 6.232], [9.991, 10.393, 6.359], [1.025, 9.971, 6.584], [5.152, 4.419, 12.29], [6.66, 10.376, 8.82], [6.28, 5.552, 6.656], [3.852, 8.416, 7.624], [5.303, 1.534, 5.568], [3.381, 3.003, 6.416], [5.571, 2.79, 7.994], [1.128, 8.597, 5.756], [0.087, 1.32, 13.196], [5.718, 0.02, 6.015], [2.946, 6.941, 5.665], [0.737, 7.95, 20.638], [3.296, 8.187, 17.579], [6.477, 9.2, 22.738], [6.238, 10.209, 16.087], [8.083, 5.504, 20.883], [6.474, 3.954, 22.74], [9.448, 4.248, 19.206], [8.227, 3.627, 24.551], [8.227, 8.879, 24.552], [4.725, 5.068, 23.033], [0.988, 10.419, 20.862], [1.535, 5.369, 20.723], [10.089, 6.063, 20.264], [9.976, 9.202, 22.735], [1.233, 1.185, 24.498], [8.225, 10.316, 23.025], [9.628, 4.707, 17.221], [2.746, 7.48, 20.616], [6.672, 0.691, 20.455], [9.979, 1.227, 22.544], [4.727, 1.185, 24.498], [2.973, 3.955, 22.74], [8.522, 10.217, 20.882], [4.731, 2.034, 16.361], [4.727, 10.315, 23.026], [4.752, 0.294, 20.854], [1.224, 3.625, 24.558], [5.264, 7.842, 17.32], [10.166, 9.902, 18.642], [6.476, 6.478, 22.549], [2.975, 7.731, 24.13], [3.007, 4.084, 17.523], [2.975, 2.478, 24.125], [2.843, 0.718, 20.178], [9.976, 2.481, 24.126], [4.596, 7.953, 21.112], [1.155, 0.066, 17.087], [1.221, 8.878, 24.552], [1.226, 5.066, 23.033], [6.659, 6.439, 16.78], [3.086, 2.688, 20.194], [2.978, 1.232, 22.538], [1.507, 9.566, 14.527], [3.33, 4.479, 19.62], [4.722, 3.625, 24.554], [9.792, 7.913, 17.583], [6.162, 7.004, 20.578], [9.979, 3.95, 22.739], [8.219, 1.188, 24.496], [0.088, 3.733, 15.84], [1.232, 6.438, 24.502], [1.225, 10.318, 23.025], [2.252, 2.59, 14.687], [2.98, 6.481, 22.546], [2.974, 9.206, 22.743], [9.975, 6.477, 22.548], [8.228, 6.437, 24.504], [5.223, 3.788, 18.599], [7.379, 4.225, 19.324], [6.474, 1.228, 22.54], [4.727, 8.875, 24.552], [6.477, 7.729, 24.13], [3.135, 6.578, 18.86], [9.115, 7.826, 19.634], [9.976, 7.734, 24.128], [2.92, 9.145, 19.358], [6.616, 6.138, 18.799], [6.474, 2.48, 24.123], [8.228, 5.067, 23.031], [4.726, 6.435, 24.508], [0.201, 1.137, 15.75], [4.791, 5.302, 20.814], [6.447, 8.929, 19.669], [3.083, 10.16, 16.48], [9.512, 8.956, 15.782], [7.738, 9.115, 15.487], [0.403, 3.791, 13.187], [4.56, 3.691, 17.03], [8.033, 10.307, 14.311], [7.673, 4.255, 17.307], [6.146, 0.354, 13.865], [7.301, 0.47, 18.467], [0.681, 2.644, 14.567], [1.226, 8.473, 17.2], [3.101, 9.214, 14.427], [1.908, 1.129, 18.471], [7.038, 2.539, 20.208], [7.702, 8.509, 17.348], [0.172, 6.196, 18.258], [10.123, 10.268, 14.399], [6.414, 9.6, 18.085], [5.271, 5.02, 16.184], [10.071, 9.416, 20.282], [6.999, 7.701, 14.976], [4.376, 0.113, 14.602], [4.832, 10.447, 17.974], [8.786, 6.402, 16.551]]}, "structure_after_r2SCAN": {"cell_angstrom": [10.5, 10.5, 30.0], "elements": "O Si O Si O O O O O O Si O Si O O O O Si O Si O O O Si O O Si O O O O Si Si Si O O Si O Si O O O O O O O Si Si Si O Si O Si Si O Si O O O O Si O Si Si O O O O O O Si O O Hf O O O O O O O Hf O O Hf O O Hf Hf Hf Hf O O O O O Hf O O O O O Hf O Hf Hf Hf O Hf O Hf Hf O O O Hf O Hf Hf O O O O Hf O O O O O O Hf O O Hf O O Hf O O Hf Hf O O O O O O V O V O O Mg O V O V O O O O Mg V O V O O O O", "tags": "1000110001011011010110111001100111110001110011100010011110000100000001001121121222111222111222112121122121211221121121122122122221122211211222111111111111111111111111111", "positions_angstrom": [[1.085, 3.045, 10.573], [8.499, 0.38, 6.665], [6.005, 5.307, 8.257], [9.253, 5.872, 7.2], [6.754, 2.208, 12.378], [6.834, 3.706, 10.28], [2.183, 1.842, 8.446], [8.112, 10.235, 8.108], [0.698, 2.908, 6.525], [6.934, 8.732, 9.426], [9.8, 2.844, 7.372], [7.83, 6.452, 10.634], [0.97, 1.819, 9.558], [5.594, 0.103, 7.638], [2.456, 4.637, 11.874], [8.822, 0.925, 11.332], [1.512, 9.627, 8.114], [4.824, 0.173, 16.446], [10.091, 1.973, 8.709], [8.222, 7.708, 9.643], [4.311, 4.268, 9.903], [7.318, 10.379, 5.653], [6.542, 0.961, 9.973], [3.946, 4.946, 11.345], [6.592, 10.12, 12.196], [7.854, 5.862, 6.368], [1.434, 7.113, 6.351], [10.319, 9.488, 12.521], [2.901, 8.547, 10.046], [1.994, 0.681, 6.085], [9.397, 4.352, 7.738], [10.271, 8.042, 11.781], [10.291, 0.52, 11.855], [0.912, 4.136, 11.74], [9.373, 6.995, 12.649], [3.334, 8.702, 12.765], [5.011, 2.874, 6.45], [5.503, 6.865, 6.15], [4.252, 7.87, 6.158], [3.497, 7.656, 15.369], [1.284, 7.456, 11.696], [0.819, 0.559, 10.593], [9.069, 6.907, 8.463], [4.816, 9.271, 5.442], [9.505, 8.411, 10.404], [3.905, 6.57, 11.342], [6.633, 3.769, 11.906], [2.5, 8.381, 8.506], [2.096, 2.129, 6.841], [8.59, 2.023, 6.642], [2.867, 7.803, 11.482], [5.71, 4.23, 5.869], [5.738, 3.947, 9.133], [8.791, 5.747, 11.75], [7.845, 4.666, 12.517], [7.201, 0.862, 11.472], [10.171, 5.068, 11.19], [1.685, 7.072, 7.97], [0.053, 6.23, 6.232], [9.991, 10.393, 6.359], [1.025, 9.971, 6.584], [5.181, 4.403, 12.291], [6.66, 10.376, 8.82], [6.28, 5.552, 6.656], [3.852, 8.416, 7.624], [5.303, 1.534, 5.568], [3.381, 3.003, 6.416], [5.571, 2.79, 7.994], [1.128, 8.597, 5.756], [0.173, 1.249, 13.236], [5.718, 0.02, 6.015], [2.946, 6.941, 5.665], [1.009, 7.673, 20.72], [3.434, 7.832, 17.641], [6.749, 8.925, 22.834], [6.418, 9.988, 16.214], [8.337, 5.236, 20.969], [6.746, 3.678, 22.835], [9.709, 4.012, 19.276], [8.499, 3.352, 24.646], [8.499, 8.603, 24.647], [4.997, 4.792, 23.129], [1.287, 10.139, 20.945], [1.797, 5.086, 20.828], [10.348, 5.792, 20.357], [10.247, 8.926, 22.83], [1.505, 0.91, 24.594], [8.497, 10.041, 23.121], [9.876, 4.517, 17.288], [3.001, 7.175, 20.707], [6.92, 0.455, 20.555], [10.251, 0.952, 22.64], [4.999, 0.91, 24.593], [3.245, 3.679, 22.836], [8.772, 9.968, 20.986], [4.926, 1.831, 16.407], [4.999, 10.04, 23.122], [5.012, 0.015, 20.955], [1.496, 3.35, 24.654], [5.435, 7.668, 17.389], [10.412, 9.658, 18.776], [6.748, 6.202, 22.644], [3.247, 7.456, 24.225], [3.241, 3.845, 17.617], [3.247, 2.203, 24.221], [3.112, 0.387, 20.149], [10.248, 2.206, 24.222], [4.846, 7.657, 21.205], [1.336, -0.194, 17.008], [1.493, 8.603, 24.648], [1.498, 4.79, 23.128], [6.884, 6.278, 16.88], [3.347, 2.362, 20.196], [3.25, 0.956, 22.633], [1.669, 9.528, 14.758], [3.599, 4.175, 19.718], [4.994, 3.35, 24.649], [9.981, 7.709, 17.72], [6.425, 6.741, 20.683], [10.251, 3.675, 22.835], [8.491, 0.913, 24.591], [0.396, 3.664, 15.875], [1.504, 6.162, 24.597], [1.496, 10.042, 23.12], [2.43, 2.453, 14.573], [3.252, 6.206, 22.641], [3.246, 8.93, 22.839], [10.247, 6.202, 22.644], [8.5, 6.162, 24.599], [5.471, 3.552, 18.657], [7.644, 3.984, 19.376], [6.746, 0.952, 22.635], [4.999, 8.6, 24.647], [6.749, 7.454, 24.226], [3.361, 6.254, 18.937], [9.354, 7.584, 19.777], [10.248, 7.458, 24.223], [3.204, 8.811, 19.398], [6.848, 5.906, 18.88], [6.746, 2.205, 24.219], [8.5, 4.792, 23.126], [4.998, 6.159, 24.603], [0.396, 1.068, 15.794], [5.06, 5.019, 20.906], [6.651, 8.671, 19.773], [3.35, 9.85, 16.617], [9.716, 8.96, 16.003], [7.94, 8.994, 15.627], [0.467, 3.708, 13.224], [4.79, 3.486, 17.095], [8.188, 10.153, 14.409], [7.937, 4.026, 17.376], [6.306, 0.145, 13.942], [7.598, 0.164, 18.571], [0.858, 2.544, 14.578], [1.409, 8.22, 17.256], [3.252, 9.055, 14.508], [2.112, 0.762, 18.469], [7.242, 2.297, 20.244], [7.881, 8.269, 17.472], [0.394, 5.993, 18.361], [10.272, 10.201, 14.448], [6.587, 9.378, 18.218], [5.501, 4.844, 16.294], [10.33, 9.164, 20.392], [7.256, 7.573, 15.09], [4.558, -0.115, 14.714], [5.081, 10.39, 18.141], [9.014, 6.226, 16.648]]}, "run_times": ["melt and quench of 2 cells with the learned potential PET-MAD, 64 runs (169 atoms): 4,422 to 5,879 s each on 4 vCPUs (AMD EPYC).", "r²SCAN relaxation, 128 runs (169 atoms): 109 to 1,428 s each on 16 vCPUs (AMD EPYC, Intel Xeon).", "HSE06 single point, 4 runs (169 atoms): 686 to 1,022 s each on 16 vCPUs (AMD EPYC)."]}